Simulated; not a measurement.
{"formula": "Cs3Dy3PaS8", "space_group": "R-3m", "property": "refractive index and optical absorption", "method": {"name": "r²SCAN+rVV10 by independent particles, moved to HSE06's gap, without excitons, local fields, phonons or spin–orbit coupling", "program": "our DFT code", "known_error": "We have no test on magnets or with 4f electrons held in the core, and in our tests on 54 other crystals with direct gaps over 1.2 eV, it missed the refractive index measured below the gap by 3% on average."}, "notes": ["Spin–orbit coupling, which is left out, splits a partly filled f shell, and may change the gap and this spectrum markedly.", "The onsets share the error of HSE06's gap. We have no test on such magnets, and in our tests on four magnetic dioxides of actinides HSE06 missed the measured gap by 0.3 eV on average.", "The remaining notes are on the crystal's structure and ground state.", "Few compounds of Pa have been made, so a missing competing phase is likelier than usual.", "Dy is calculated as trivalent, with its 4f electrons held in the core, so their moment and levels are left out. Its PAW file is pslibrary's, regenerated with an added f projector that was set by agreement with VASP.", "A partly filled 5f shell has several states in r²SCAN, and a calculation can end in one that is up to 0.1 eV per atom above the lowest, with another gap and another ranking of the magnetic orders.", "r²SCAN puts the filled 5f levels of protactinium too high and the empty ones too low, so the real gap may be much wider than r²SCAN's.", "The ground state's values with spin–orbit coupling are our DFT code's without it, plus the changes that VASP finds in r²SCAN, since our DFT code can't add it with our PAW files that hold 4f electrons in the core.", "r²SCAN+rVV10 can choose the wrong magnetic order, or give one to a crystal that really has none."], "caution": "Some of these results are doubtful; see the notes after them.", "values": {"refractive_index_at_long_wavelengths": 2.09, "electronic_permittivity": 4.38, "refractive_index_at_589_nm": 2.21, "refractive_index_at_589_nm_by_polarisation": {"across c": 2.27, "along c": 2.07}, "birefringence_at_long_wavelengths": 0.097, "birefringence_at_589_nm": 0.203, "abbe_number": null, "onset_of_direct_absorption_at_1_per_μm_eV": 2.08, "onset_above_band_gap_eV": 0.36, "onset_of_direct_absorption_at_10_per_μm_eV": 4.58, "direct_absorption_at_589_nm_per_μm": 1.2, "efficiency_of_an_ideal_solar_cell_0.5_μm_thick_by_direct_absorption_percent": 14.2}, "structure": {"cell": {"a": 8.064, "c": 24.381}, "sites": [["Cs", "9d", 0.5, 0, 0.5], ["Dy", "9e", 0.5, 0, 0], ["Pa", "3a", 0, 0, 0], ["S", "6c", 0, 0, 0.2733], ["S", "18h", 0.1661, 0.8339, 0.0601]], "relaxed_in": "r²SCAN+rVV10", "starting_structure": "a calculated one from the Alexandria database"}, "ground_state": {"method": "r²SCAN+rVV10", "program": "our DFT code", "energy_above_hull_meV_per_atom": 2, "magnetic_order_without_4f_moments": "antiferromagnetic", "kind_of_order_is_decided_in_this_method": false}, "notes_on_the_results": {"notes": ["Every transition is moved up by 1.29 eV, which makes the least direct gap 1.72 eV, as in HSE06. That is also its band gap, to within 0.02 eV.", "The transition across r²SCAN+rVV10's least direct gap is forbidden or nearly so: its Kane energy 2|p|²/m is under 0.01 eV. The first transition at that point whose mean Kane energy is 1 eV or more lies 2.79 eV higher.", "Direct absorption that is under 1 per μm, but can still matter in a thick piece, begins at the least direct gap of 1.72 eV.", "Some polarisation reaches 1 per μm at 2.06 eV, and each has done so by 3.98 eV. But they don't all reach it at once until 4.22 eV. By axis, it is first reached at 2.07 eV across c and 2.97 eV along c.", "Up to 9 eV, the mean ε₂, smoothed by 0.1 eV, has peaks of 0.33 at 2.3 eV, 0.20 at 3.2 eV, 5.5 at 5.2 eV and 7.0 at 8.7 eV.", "Light of 589 nm lies above the direct gap, so the index there is the real part of a complex one, which we haven't tested and which can change fast with the wavelength. The mean index doesn't rise from 656 nm to 486, where it is 2.18 and 2.14, so it has no Abbe number.", "Sunlight (AM1.5G) offers 22.1 mA/cm² above the band gap of 1.71 eV, of which a film 500 nm thick on a mirror, with no reflection at its front, absorbs 11.0. With only the radiative loss of a perfect absorber with that gap, a film's efficiency would be 14.2%. That is as uncertain as the absorption near the edge.", "The shift exceeds the gap that it corrects, so the strength of the absorption near the edge is uncertain. Where that absorption is strong, the index is uncertain too, even at long wavelengths. In a magnet one shift for all transitions is crude, and those within an ion's own shell, which colour many such crystals, are missing. With Pa, spin–orbit coupling could lower the edge by anything from almost nothing to about 1.2 eV, and no value from this spectrum is corrected for that. If p, d or f levels of Pa form a band edge, spin–orbit coupling mixes them, which can brighten a weak or forbidden transition, though not one that parity forbids, and can shrink the spread between polarisations. The 4f electrons of Dy are held in the core, so every transition from or to them is missing, and the real crystal can absorb light below these onsets. r²SCAN+rVV10 misplaces the f levels of Pa, so the transitions from or to them are unreliable.", "The order of its spins splits polarisations that the given structure makes alike, so the spread of the onsets is unsure, and the birefringence may owe something to that order.", "The remaining notes are on the crystal's structure and ground state.", "The ground state's moments on protactinium are the spins alone, without the orbital moments that spin–orbit coupling brings. The real moments on protactinium, and their order, may be quite different, or they may vanish.", "The magnetic order is undecided, since the lowest states are too close to rank with confidence. The spins lie 8.1 Å or more apart and hardly couple, so they would be paramagnetic at all but the lowest temperatures.", "The gap depends on the order: in r²SCAN+rVV10 and on the same k-points, another state, with a net moment of 1.0 μB per formula unit, has a gap that is 0.06 eV narrower.", "The ground state's band edges weren't searched for again with spin–orbit coupling, so its gap with that may be too wide."]}, "run_times": {"this_property": ["Our DFT code, HSE06 single point with band energies, 2 runs (30 atoms, 8 k-points, bands at 5 k-points, spin-polarised): 11 to 12 min each on 32 vCPUs (Intel Xeon).", "Our DFT code, PBEsol+U single point, 2 runs (30 atoms, 4 k-points, spin-polarised): 43 s to 13 min each on 4 vCPUs (Intel Xeon).", "Our DFT code, PBEsol+U search for the lowest filling of the orbitals (30 atoms, 4 k-points, spin-polarised, light settings): 96 s on 4 vCPUs (Intel Xeon).", "Our DFT code, r²SCAN+rVV10 single point with independent-particle optics, 2 runs (30 atoms, 54 k-points, spin-polarised): 69 s (1 k-point for the optics, 93 empty bands) and 4.2 h (213 empty bands, k·p interpolation between the k-points) on 16 vCPUs.", "Together these used 81 vCPU-hours."]}}